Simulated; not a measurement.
{"formula": "SrO3", "space_group": "Aea2", "property": "point defect", "of": {"defect": "Sr vacancy"}, "method": {"name": "r²SCAN supercell at one k-point, searched from several starting structures in PBEsol, corrected for its size, and set against HSE06's band edges", "program": "VASP 6.6.1, with our DFT code for the band edges and the permittivity, and pydefect 0.10.1 for the correction", "known_error": "This sort of defect wasn't checked systematically, but donors' levels deeper than 0.1 eV were 0.4 eV from measured ones on average, and anion vacancies' 0.6 eV; formation energies were 0.5 eV off for Schottky and Frenkel pairs, nearly all in halides, and a like calculation of neutral oxygen vacancies was 0.8 eV off."}, "notes": ["Charges from +2 to −2 were calculated, in a supercell of 64 atoms whose images lie 10.6 Å apart. There, at one mean-value k-point, away from Γ, VASP relaxed 13 defect structures with PBEsol, and then, with r²SCAN, the best at each charge that the defect held. A relaxation stops, often at its first step in the second functional, once it is predicted to gain under 4 meV more in the first or 8 meV in the second, and that gain is counted. One that runs out of steps may have up to 50 meV left. The size correction (after Kumagai and Oba) uses a static permittivity of 6.2 to 13.3 by axis.", "Two or more of the vacancy's holes can bond the anions around it in many ways, and the search began from few of those. In our tests on cations' vacancies a wider one lowered some states by over 1 eV, and changed the stable charges of 25 of 38, mostly by adding a positive one low in the gap. So at the charges that hold that many holes the energy may be too high, and a stable charge or a level may be missing or wrong.", "The remaining notes are on the crystal's structure and ground state.", "The gap in r²SCAN is typically 20 to 30% too narrow, by our tests."], "caution": "Some of these results are doubtful; see the notes after them.", "structure": {"cell": {"a": 5.862, "b": 6.533, "c": 5.952}, "sites": [["Sr", "4a", 0, 0, 0], ["O", "4a", 0, 0, 0.4729], ["O", "8b", 0.1199, 0.1432, 0.6168]], "relaxed_in": "r²SCAN", "starting_structure": "a calculated one, made by putting other elements into a structure from the Materials Project or the Crystallography Open Database and relaxing it with the learned potential PET-OMat"}, "values": {"host_band_gap_eV": 4.48, "stable_charges": [1, 0, -1, -2], "further_charges_may_be_stable": true, "transition_levels": [{"charges": "+1/0", "above_valence_band_eV": 0.73, "below_conduction_band_eV": 3.76}, {"charges": "0/-1", "above_valence_band_eV": null, "below_conduction_band_eV": null}, {"charges": "-1/-2", "above_valence_band_eV": null, "below_conduction_band_eV": null}], "formation_energy_with_fermi_level_at_valence_band_top_eV": {"+1": 1.52, "0": 2.24, "-1": null, "-2": 4.8}, "formation_energy_with_fermi_level_in_mid_gap_eV": 0.32, "growth_for_these_energies": {"chemical_potentials_from_elements_at_0_K_eV": {"Sr": -6.29}, "in_equilibrium_with": ["the phases into which the crystal would decompose, in its place", "solid SrO₂ from OQMD"]}, "unpaired_electrons": {"+1": 3, "0": 2, "-1": 1, "-2": 0}}, "ground_state": {"method": "r²SCAN", "program": "our DFT code", "energy_above_hull_meV_per_atom": 71, "magnetic_order": "none"}, "notes_on_the_results": {"notes": ["Aligned by the mean electrostatic potential, HSE06's valence-band top lies 0.91 eV below r²SCAN's, and its conduction-band bottom 0.73 eV above r²SCAN's, whose gap is 2.84 eV with the supercell's settings. Unless it is said below, a deep level stays put while those edges move, so its depth changes by that edge's shift.", "It isn't clear whether one of its orbitals shifts with a band edge from r²SCAN to HSE06, which leaves its level (−1/−2) unsettled.", "At a charge of 0, with two unpaired electrons and 64% of the atoms' spin on eight O, its 9 nearest O (at first 2.51 to 2.94 Å away) move about 0.1 Å outwards. At a charge of −1, with one unpaired electron and 58% of the atoms' spin on seven O, its 9 nearest O (at first 2.51 to 2.94 Å away) move about 0.15 Å outwards. At a charge of +1, with three unpaired electrons, its 9 nearest O (at first 2.51 to 2.94 Å away) move about 0.1 Å outwards. At a charge of −2, its 9 nearest O (at first 2.51 to 2.94 Å away) move by 0.1 to 0.3 Å outwards.", "By these energies the crystal can't form from O₂ at 1000 K and 1 bar (−1.10 eV for O), so, of the growths that its competing phases allow, the one that needs the least of that gas is taken, whether or not it is the best. These energies put the crystal 64 meV per atom above its competing phases of other formulas, so it is taken as level with them, which narrows the chemical potentials' range or fixes them.", "At a charge of −1 the defect can capture an electron from the conduction-band bottom, which frees 3.02 eV. Its luminescence isn't settled, since its level (−1/−2) turns on whether one of its orbitals moves with a band edge, which is in doubt, so these numbers are only for information. The atoms then move, by 2.2 amu^½ Å in mass-weighted distance, and give 0.56 eV to phonons, so the emission peaks at 2.46 eV. Of that relaxation, 0.40 eV is the correction for the cell's size, mostly for the ions' polarisation beyond it. The motion and its forces are only those within the cell. By the forces that set off that motion, the phonons' mean energy is 79 meV, and so the Huang–Rhys factor is 7.1. That makes the band 0.50 eV wide at half its height in the cold, and 0.52 eV at 300 K. The two states' parabolas cross 2.7 eV up, which is the classical barrier to capture without light. Any error in HSE06's gap passes into these energies.", "These numbers aren't settled, and are only for information. With the Fermi level at the valence-band top, the formation energy came out at 3.34 eV at a charge of −1. Counted from the valence-band top, the runs put the level (0/−1) at 1.10 eV and the level (−1/−2) at 1.46 eV.", "With the Fermi level less than 2.08 eV below the conduction-band bottom its energy is below zero, so it would form until it had pushed the Fermi level back. No growth is in equilibrium with so unstable a crystal. Its own atoms' chemical potentials are on average 0.06 eV higher than those that are used, and one element's may be many times that, which would shift the formation energies, but not the levels.", "The level (+1/0) lies inside r²SCAN's own valence band, and would leave the gap if it moved with that edge to HSE06's. By this method, the last hole at a charge of +1 is bound hardly more deeply, if at all, than one that traps itself in the perfect crystal, which gains 0.87 eV with its self-interaction avoided. So it may belong or pass to the host, and that charge may not be stable. Each charge's spin was chosen at a k-point that splits degenerate levels, and in PBEsol unless another came close there, so a higher one may be the true one. HSE06 often makes so wide a gap too narrow, by a few tenths of an eV or, in the widest, by over 2 eV, so levels may lie further from one edge or both than is given, and one just inside the true gap may be missed. The edges' error also passes into the formation energies of charged states, and of those with a shallow or localised carrier."]}, "run_times": {"this_property": ["Our DFT code, r²SCAN single point (8 atoms, 96 k-points): 3 s on 4 vCPUs (AMD EPYC 9R45).", "Our DFT code, HSE06 single point (8 atoms, 108 k-points): 20 s on 16 vCPUs (AMD EPYC).", "Our DFT code, r²SCAN single point with band energies (8 atoms, 245 k-points, bands at 4 k-points): 8 s on 4 vCPUs (Intel Xeon 6975P-C).", "Our DFT code, r²SCAN DFPT Γ-point phonons, permittivity and Born charges with their ground state (8 atoms, 128 k-points, further k-points of its own for the field's response): 54 s on 4 vCPUs (Intel Xeon 6975P-C).", "pydefect, finite-size charge corrections, 15 runs: 2 s each on 4 vCPUs, summing to 30 s.", "Its runs, timed or not, include those on the perfect crystal, and any on an element, but not those behind its hull of competing phases."]}}